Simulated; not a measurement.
{"formula": "KAl(NH2)4", "space_group": "C222_1", "property": "band gap under pressure", "method": {"name": "r²SCAN, from cells of slightly less and more volume with the shape and atoms relaxed, at 0 K", "program": "dft", "known_error": "In our tests of r²SCAN on nine mostly stiff crystals without moments, the gap's dE/d ln V was on average 1.0 eV from the measured one and its dE/dP 7 meV per GPa, though a soft crystal's error per GPa can be many times that."}, "notes": ["The remaining notes are on the crystal's structure and ground state.", "The gap in r²SCAN is typically 20 to 30% too narrow, by our tests."], "caution": "The crystal's structure or ground state is in some doubt; see the notes after the results.", "structure": {"cell": {"a": 5.774, "b": 10.014, "c": 9.762}, "sites": [["K", "4b", 0, 0.2428, 0.25], ["Al", "4a", 0.4462, 0, 0], ["N", "8c", 0.1537, 0.3637, 0.96], ["N", "8c", 0.2533, 0.0173, 0.8501], ["H", "8c", 0.08, 0.0278, 0.8601], ["H", "8c", 0.1095, 0.2711, 0.9276], ["H", "8c", 0.1975, 0.1456, 0.514], ["H", "8c", 0.2126, 0.4786, 0.744]], "relaxed_in": "r²SCAN", "starting_structure": "a calculated one from the Open Quantum Materials Database"}, "values": {"gap_slope_with_pressure_meV_per_GPa": 149, "gap_slope_with_log_volume_eV": -2.51, "least_direct_gap_slope_with_log_volume_eV": -2.88, "hydrostatic_bulk_modulus_GPa": 16.8}, "ground_state": {"method": "r²SCAN", "program": "dft", "energy_above_hull_meV_per_atom": 0, "band_gap_eV": 3.48, "magnetic_order": "none"}, "notes_on_the_results": {"notes": ["With 2% less and more volume (steps of 0.02 in ln V), and the shape and atoms relaxed, the pressure changes by +0.36 and −0.31 GPa, which is a bulk modulus of 16.8 GPa. Each 1% of volume changes a by 0.44%, b by 0.30% and c by 0.26%.", "The r²SCAN gap changes by +51 meV when squeezed and by −49 meV when stretched, so dE/d ln V is −2.51 eV and dE/dP is 149.3 meV per GPa.", "The least direct gap changes by +59 meV when squeezed and by −56 meV when stretched, so its dE/d ln V is −2.88 eV and its dE/dP is 170.9 meV per GPa.", "The remaining notes are on the crystal's structure and ground state.", "Learned potentials relaxed some other structures of this formula and put them higher, and DFT didn't calculate them, so one may still be lower."]}, "run_times": {"this_property": ["r²SCAN relaxation in a fixed cell, 8 runs (28 atoms, 128 k-points): from 15 s (2 steps) to 46 s (6 steps) on 16 vCPUs (Intel Xeon), summing to 3.3 min.", "r²SCAN single point with band energies, 3 runs (28 atoms, 32 k-points, bands at 52 k-points): 8 to 15 s each on 16 vCPUs (Intel Xeon), summing to 36 s.", "Together these used 62 vCPU-minutes."]}}